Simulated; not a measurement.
{"formula": "Mg5Ag2In", "space_group": "I4/mcm", "property": "electric field gradients and quadrupole couplings", "method": {"name": "r²SCAN", "program": "dft", "known_error": "In our tests on 74 crystals, 83 quadrupole couplings of various elements lay typically 10% from the measured ones, and within 25% four times in five, though small ones can be far off."}, "notes": ["The gradients are for atoms at rest. Vzz is the tensor's principal value of largest size. A coupling is the size of eQVzz/h, for the isotope's tabulated quadrupole moment Q (Stone, IAEA, INDC(NDS)-0833, 2021). A site's number counts its element's sites in the structure's order.", "Spin–orbit coupling is left out, which can move the gradients at and beside In. In our tests it moved some heavy elements' by next to nothing, and Bi's in Bi₂Se₃ by over half."], "caution": "Some of these results are doubtful; see the notes after them.", "values": {"sites": {"Mg1": {"Vzz_1e21_V_per_m2": 0.78, "asymmetry": 0.0, "isotope": "25Mg", "quadrupole_coupling_size_MHz": 3.77, "highest_NQR_line_MHz": 1.13}, "Mg2": {"Vzz_1e21_V_per_m2": -0.32, "asymmetry": 0.33, "isotope": "25Mg", "quadrupole_coupling_size_MHz": 1.53, "highest_NQR_line_MHz": 0.449}, "Ag": {"Vzz_1e21_V_per_m2": -6.42, "asymmetry": 0.05}, "In": {"Vzz_1e21_V_per_m2": 5.79, "asymmetry": 0.0, "Vzz_axis": "along c (towards a neighbouring Mg)", "isotope": "115In", "quadrupole_coupling_size_MHz": 108, "highest_NQR_line_MHz": 18.0}}}, "structure": {"cell": {"a": 7.337, "c": 12.493}, "sites": [["Mg", "4c", 0, 0, 0], ["Mg", "16l", 0.1586, 0.6586, 0.1468], ["Ag", "8h", 0.3639, 0.8639, 0], ["In", "4a", 0, 0, 0.25]], "relaxed_in": "r²SCAN", "starting_structure": "a calculated one from the Alexandria database"}, "ground_state": {"method": "r²SCAN", "program": "dft", "energy_above_hull_meV_per_atom": 49, "magnetic_order": "none"}, "notes_on_the_results": {"notes": ["At In, a coarser mesh of k-points changes the gradient by 9%.", "By Löwdin's projections, In's p orbital along the axis of Vzz holds 1.16 electrons, and the two across it 1.31 each on average. These counts move charge from anions to cations, so they compare only between sites with like neighbours, and to about 0.03 electron. In our tests an imbalance of under 0.2 electron followed the gradient poorly.", "At Mg1, Mg2 and Ag, a coarser mesh of k-points may change the gradient by up to a quarter, or by 0.04 × 10²¹ V/m² where it is small."]}, "run_times": {"this_property": ["r²SCAN single point with electric field gradients (16 atoms, 600 k-points): 18 s on 16 vCPUs (Intel Xeon).", "r²SCAN single point with electric field gradients (16 atoms, 256 k-points): 15 s on 4 vCPUs (AMD EPYC).", "r²SCAN single point (16 atoms, 256 k-points): 22 s on 4 vCPUs (AMD EPYC).", "Together these used 7.3 vCPU-minutes."]}}